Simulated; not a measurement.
{"formula": "Mn2TaS6", "space_group": "C2/m", "property": "magnetic ground state among collinear orders", "method": {"name": "r²SCAN+rVV10", "program": "dft", "known_error": "On metals of V to Ni other than oxides and halides in our tests, it told rightly whether a magnet has a net moment or is an antiferromagnet in 82 of 96, made strong magnets' net moments 14% too large on average, and gave moments to 13 of 22 that have no magnetic order. Its competing phases and elements may have used one too. Put on one zero, their energies agreed within 0.13 meV per atom in nine of ten, but about one magnetic run in fifty ended in another state."}, "notes": ["The moments are spins alone, and a site's is that within a sphere whose radius is about 0.4 of its atom's shortest bond.", "A label such as Mn1 counts that element's sites, in the structure's order.", "The values with spin–orbit coupling rest on a further run, with no atom moved and the spins started along c. All the others leave it out.", "Without a U, r²SCAN+rVV10 can turn an insulating sulfide or selenide with moments into a metal, as r²SCAN did GaV₄S₈ in our tests, though most such metals had no gap in HSE06 either.", "r²SCAN+rVV10 can give a metal moments that are too large, or that the real one lacks, and can choose the wrong order."], "caution": "Some of these results are doubtful; see the notes after them.", "structure": {"cell": {"a": 15.067, "b": 3.407, "c": 14.246, "beta": 106.65}, "sites": [["Mn", "4i", 0.3282, 0, 0.0813], ["Mn", "4i", 0.3337, 0, 0.5829], ["Ta", "4i", 0.0128, 0, 0.75], ["S", "4i", 0.1644, 0, 0.3032], ["S", "4i", 0.1713, 0, 0.0346], ["S", "4i", 0.173, 0, 0.5325], ["S", "4i", 0.1731, 0, 0.7935], ["S", "4i", 0.4951, 0, 0.1283], ["S", "4i", 0.4971, 0, 0.6212]], "relaxed_in": "r²SCAN+rVV10", "starting_structure": "a calculated one from the Alexandria database"}, "values": {"magnetic_order": "antiferromagnetic", "kind_of_order_is_decided_in_this_method": true, "net_moment_μB_per_formula_unit": 0.0, "site_moments_μB": {"Mn1": [3.24, -3.24], "Mn2": [2.97, -2.97], "Ta": [0.07, -0.07], "S3": [0.13, -0.13], "S4": [0.03, -0.03], "S1": [0.05, -0.05], "S5": [0.03, -0.03]}, "with_spin_orbit": {"sizes_of_spin_moments_μB": {"Mn": {"from": 2.97, "to": 3.24}}}, "without_it_on_the_same_k_points": {"sizes_of_spin_moments_μB": {"Mn": {"from": 2.97, "to": 3.24}}}, "list_of_orders": [{"order": "spins opposed in none of the Mn–Mn pairs at 3.34 Å, none at 5.72 Å and all at 6.14 Å", "energy_meV_per_magnetic_atom": -3.6}, {"order": "parallel spins", "energy_meV_per_magnetic_atom": 0}, {"order": "spins opposed in none of the Mn–Mn pairs at 3.34 Å, all at 5.72 Å and none at 6.14 Å", "energy_meV_per_magnetic_atom": 21}, {"order": "spins opposed in none of the Mn–Mn pairs at 3.34 Å, all at 5.72 Å and all at 6.14 Å", "energy_meV_per_magnetic_atom": 22}, {"order": "the ground state's order (spins opposed in 1/4 of the Mn–Mn pairs at 3.34 Å, all at 5.72 Å and half at 6.14 Å)", "energy_meV_per_magnetic_atom": 24}]}, "ground_state": {"method": "r²SCAN+rVV10", "program": "dft", "energy_above_hull_meV_per_atom": 30}, "notes_on_the_results": {"notes": ["By their coarse meshes of k-points, the list's energies can be several meV off.", "The crystal's relaxation began in space group C2/m with 9 atoms in the primitive cell, and didn't keep that symmetry.", "Spins are opposed in all of the Mn1–Mn1 pairs at 3.27 Å and in none of the Mn2–Mn2 pairs at 3.38 Å.", "This is the lowest state found from 20 collinear starts. The list's distances and energies, per Mn, are from rougher runs with fewer k-points, on the structure relaxed from parallel spins. With the two compared states relaxed and with the full k-points, this state lies 13.6 meV per Mn below parallel spins. The order that is lowest in the list ends 13.3 meV per Mn above this one. The list leaves out further states, from +22 up.", "This order ends lower than in the list, after a relaxation that strains the crystal by up to 1.8% and shifts atoms by up to 0.19 Å."]}}